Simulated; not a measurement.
{"formula": "Cu3Nb2O8", "space_group": "P-1", "property": "band gap", "method": {"name": "HSE06, without phonons or spin–orbit coupling", "program": "dft", "known_error": "In our tests on nine magnetic oxides of copper, HSE06's gap was always wider than the measured one, by 1.4 eV on average."}, "notes": ["Whether the gap is direct is judged in the zone of the magnetic cell, which is twice as large as the crystal's primitive cell and folds its bands.", "Excitations within a partly filled d shell can absorb light far below this gap.", "The remaining notes are on the crystal's structure and ground state.", "r²SCAN can choose the wrong magnetic order, or give one to a crystal that really has none."], "structure": {"cell": {"a": 5.184, "b": 5.468, "c": 6.039, "alpha": 73.09, "beta": 82.62, "gamma": 66.15}, "sites": [["Cu", "1a", 0, 0, 0], ["Cu", "2i", 0.4617, 0.0691, 0.2392], ["Nb", "2i", 0.2203, 0.5419, 0.6535], ["O", "2i", 0.171, 0.3105, 0.4016], ["O", "2i", 0.2385, 0.2022, 0.8987], ["O", "2i", 0.2657, 0.7446, 0.8329], ["O", "2i", 0.3625, 0.738, 0.3693]], "relaxed_in": "r²SCAN", "starting_structure": "a calculated one from the Materials Project"}, "values": {"band_gap_eV": 3.26, "gap_type": "indirect", "least_direct_gap_eV": 3.35, "sizes_of_the_largest_moments_within_atomic_spheres_μB": {"Cu": 0.75, "O": 0.13}}, "measured": ["Measured on Nb2Cu3O8 (P-1): band gap 2.5 eV (film, 145 nm, 295 K, UV-vis absorption edge).", "Measured: ordered moment 0.89 μB (for Cu, the larger of two copper sites' moments, at 1.6 K, by neutron diffraction, on a powder).", "Measured: ordered moment 0.69 μB (triclinic, polar helicoidal magnetic phase, powder, for Cu, 1.6 K)."], "ground_state": {"method": "r²SCAN", "program": "dft", "energy_above_hull_meV_per_atom": 28, "band_gap_eV": 1.08, "magnetic_order": "antiferromagnetic"}, "run_times": {"this_property": ["HSE06 single point with band energies (26 atoms, 32 k-points, bands at 6 k-points, spin-polarised): 12 min on 16 vCPUs (AMD EPYC)."]}}